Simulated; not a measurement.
{"formula": "PbO2", "space_group": "P4_2/mnm", "property": "relaxed structure and ground state", "method": {"name": "optB86b-vdW", "program": "VASP 6.6.1", "in_general": "The crystal is relaxed with density functional theory in VASP, a plane-wave PAW code, using optB86b-vdW, a nonlocal van der Waals functional, with spin. DFT starts from a learned potential's guess (PET-MAD or PET-OMat) where that lies near the starting structure, and from the starting structure too where the guess goes far. A few collinear magnetic orders are tried wherever a moment survives, and the relaxation keeps the starting symmetry unless such an order lowers it. All this is at 0 K, for perfectly ordered crystals, without zero-point energy, spin–orbit coupling or a Hubbard U. VASP gives the energies, forces and stresses, and our own optimiser moves the atoms and the cell, with the stress corrected for the finite cutoff."}, "values": {"volume_Å3_per_atom": 14.51, "density_g_per_cm3": 9.13, "formation_energy_eV_per_atom": -0.928, "band_gap_eV": 0.0, "magnetic_order": "none"}, "structure": {"cell": {"a": 5.026, "c": 3.445}, "sites": [["Pb", "2a", 0, 0, 0], ["O", "4f", 0.3076, 0.3076, 0]], "relaxed_in": "optB86b-vdW", "starting_structure": "a measured one from the Crystallography Open Database", "before_relaxation": {"space_group": "P4_2/mnm", "cell": {"a": 4.958, "c": 3.388}, "sites": [["Pb", "2a", 0, 0, 0], ["O", "4f", 0.3072, 0.3072, 0]]}}, "measured": ["Measured at an unlisted temperature: a = 4.958 Å and c = 3.388 Å (Bolzan et al., Acta Crystallographica B, 1997; COD 9014175). The relaxed volume is 4.5% larger. In the measured cell, the relaxed fractional coordinates put every atom within 0.01 Å of its measured place."], "notes_on_the_results": {"notes": ["Relaxed PbO₂: space group P4_2/mnm, 6 atoms in the primitive cell, 14.51 Å³ per atom, 9.13 g/cm³", "Neighbours: Pb has 6 O (2 at 2.19 and 4 at 2.20 Å) [PbO₆ octahedron, angles 77 to 103°]. O has 3 Pb (1 at 2.19 and 2 at 2.20 Å). The shortest Pb–Pb distance is 3.45 Å.", "Formation energy: −0.928 eV per atom, from fcc Pb (space group Fm-3m) and O₂ molecules.", "Magnetism: no moments survive from a start with parallel spins.", "Band gap (optB86b-vdW): none, or under 0.05 eV, as the valence and conduction bands touch or nearly do. The density of states at the Fermi level, averaged over about 0.1 eV, is 0.08 per eV per atom."]}, "run_times": {"this_calculation": ["VASP, optB86b-vdW single point, 2 runs (6 atoms): 22 s (216 k-points) and 25 s (54 k-points, spin-polarised, light settings) on 16 vCPUs (AMD EPYC).", "The learned potential PET-OMat, finite-difference Hessian to precondition DFT's relaxation (6 atoms): 7 s on 4 vCPUs (Intel Xeon).", "VASP, optB86b-vdW relaxation (6 atoms, 175 k-points, 3 steps): 43 s on 16 vCPUs (AMD EPYC).", "VASP, optB86b-vdW single point with band energies (6 atoms, 216 k-points, bands at 618 k-points): 94 s on 16 vCPUs (AMD EPYC).", "Together these used 50 vCPU-minutes."]}}